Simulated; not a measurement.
{"formula": "Rb3BP2", "space_group": "C2/c", "property": "band gap under pressure", "method": {"name": "r²SCAN+rVV10, from cells of slightly less and more volume with the shape and atoms relaxed, at 0 K", "program": "dft", "known_error": "In our tests of r²SCAN on nine mostly stiff crystals without moments, the gap's dE/d ln V was on average 1.0 eV from the measured one and its dE/dP 7 meV per GPa, though a soft crystal's error per GPa can be many times that."}, "notes": ["The remaining notes are on the crystal's structure and ground state.", "The gap in r²SCAN+rVV10 is typically 20 to 30% too narrow, by our tests."], "caution": "Some of these results are doubtful; see the notes after them.", "values": {"gap_slope_with_pressure_meV_per_GPa": null, "gap_slope_with_log_volume_eV": null, "least_direct_gap_slope_with_log_volume_eV": -0.34, "hydrostatic_bulk_modulus_GPa": 19.9}, "structure": {"cell": {"a": 9.472, "b": 9.154, "c": 9.412, "beta": 110.79}, "sites": [["Rb", "4e", 0, 0.1545, 0.25], ["Rb", "8f", 0.2069, 0.4493, 0.9836], ["B", "4e", 0, 0.7829, 0.25], ["P", "8f", 0.1221, 0.22, 0.6447]], "relaxed_in": "r²SCAN+rVV10", "starting_structure": "a measured one from the Crystallography Open Database"}, "ground_state": {"method": "r²SCAN+rVV10", "program": "dft", "energy_above_hull_meV_per_atom": 0, "band_gap_eV": 2.05, "magnetic_order": "none"}, "notes_on_the_results": {"notes": ["With 2% less and more volume (steps of 0.02 in ln V), and the shape and atoms relaxed, the pressure changes by +0.42 and −0.38 GPa, which is a bulk modulus of 19.9 GPa. Each 1% of volume changes a by 0.33%, b by 0.39% and c by 0.26%, and the angles too.", "The r²SCAN+rVV10 gap changes by +34 meV when squeezed and by −59 meV when stretched. Those make no single slope, as the bottom of the conduction bands moves to another k-point when squeezed. The squeezed side alone gives a dE/d ln V of −1.68 eV and the stretched side −2.96, and neither counts as a result.", "The least direct gap changes by +6 meV when squeezed and by −7 meV when stretched, so its dE/d ln V is −0.34 eV and its dE/dP is 17.1 meV per GPa.", "A slope of under 1 eV in the volume is within the method's error, so even its sign is unsure."]}, "run_times": {"this_property": ["r²SCAN+rVV10 relaxation in a fixed cell, 7 runs (12 atoms, 96 k-points): from 8 s (1 step) to 18 s (4 steps) on 16 vCPUs (AMD EPYC), summing to 88 s.", "r²SCAN+rVV10 single point with band energies, 3 runs (12 atoms, 30 k-points): from 5 s to 8 s (both of those: bands at 35 k-points) on 16 vCPUs (AMD EPYC), summing to 20 s.", "Together these used 29 vCPU-minutes."]}}